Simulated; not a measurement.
{"formula": "Ca8RhIn2", "space_group": "C2/m", "property": "Bader charges", "method": {"name": "r²SCAN, with Bader's analysis of the density", "program": "our DFT code", "known_error": "In our tests on over 100 crystals, our DFT code's and VASP's mean charges of an element differed by 0.01 e in the median, and by about 0.3 e at most, in perchlorates, where our DFT code's match a calculation with all the electrons."}, "notes": ["Sites are numbered by element in the order of the structure's list, and are given only where an element's atoms differ by 0.05 e or more.", "A Bader charge is not an oxidation state: in a salt it's usually smaller, and in an alloy it also counts how the atoms share the space.", "Our own script averages the atoms' charges, and gives any maximum of the density on a bond between two like atoms of a non-metal or metalloid to those atoms.", "Electrons between the atoms, as in an electride, count as an atom's unless the density has a maximum there."], "structure": {"cell": {"a": 18.497, "b": 5.479, "c": 7.226, "beta": 109.99}, "sites": [["Ca", "4i", 0.0953, 0, 0.4111], ["Ca", "4i", 0.1486, 0, 0.9453], ["Ca", "4i", 0.2937, 0, 0.717], ["Ca", "4i", 0.4804, 0, 0.209], ["Rh", "2a", 0, 0, 0], ["In", "4i", 0.3214, 0, 0.3001]], "relaxed_in": "r²SCAN", "starting_structure": "a calculated one from the Alexandria database"}, "values": {"mean_charges_e": {"Ca": 1.18, "Rh": -3.57, "In": -2.95}, "charges_of_unlike_sites_e": {"Ca1": 1.14, "Ca2": 1.21, "Ca3": 1.2, "Ca4": 1.18}, "mean_basin_volumes_Å3": {"Ca": 18.6, "Rh": 63.1, "In": 66.2}}, "ground_state": {"method": "r²SCAN", "program": "our DFT code", "energy_above_hull_meV_per_atom": 42, "magnetic_order": "none"}, "run_times": {"this_property": ["Our DFT code, r²SCAN single point with Bader charges (11 atoms, 315 k-points): 16 s on 16 vCPUs (AMD EPYC)."]}}